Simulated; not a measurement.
{"formula": "BiRuS", "space_group": "P2_1/c", "property": "relaxed structure and formation energy", "method": {"name": "r²SCAN", "program": "dft", "known_error": "On compounds other than oxides and halides in our tests, it missed measured formation enthalpies by 0.06 eV per atom and volumes by 1.6% on average. Its competing phases and elements may have used any of our builds. Put on one zero, their energies agreed within 0.13 meV per atom in nine of ten, but about one magnetic run in fifty ended in another state."}, "notes": ["A learned potential took the relaxation's first steps, and DFT finished it. No distortion of lower symmetry was looked for, except any that an order of spins or orbitals brings, so the crystal may be unstable against one.", "The values with spin–orbit coupling rest on a further run, with no atom moved. All the others leave it out. In our tests on four compounds of Pb, formation energies lay 0.12 eV per atom below measured enthalpies on average without the coupling, and 0.03 below with it.", "The hull is built from a list of measured and predicted phases of these elements, in the same method. Most of those were relaxed by a learned potential and then loosely by DFT, which in a few left the potential's cell as it was.", "In our tests the cohesive energies of 22 transition metals missed by 0.4 eV per atom on average, and a compound carries its elements' errors in proportion.", "Without spin–orbit coupling, which lowers free atoms of Tl, Pb, Bi and Po, the cohesive energy is too high.", "Our list of phases has no other structure of this formula, so none was compared.", "Without spin–orbit coupling, the gap in r²SCAN of a compound of Pb, Bi or Po can be far wider than the real one, as it is in PbTe and Bi₂Te₃."], "caution": "Some of these results are doubtful; see the notes after them.", "structure": {"cell": {"a": 6.388, "b": 6.267, "c": 6.367, "beta": 111.98}, "sites": [["Bi", "4e", 0.1489, 0.1317, 0.3689], ["Ru", "4e", 0.3056, 0.52, 0.3053], ["S", "4e", 0.3571, 0.6352, 0.6742]], "relaxed_in": "r²SCAN", "before_relaxation": {"source": "a guess, made by putting other elements into another crystal's structure, and relaxing or resizing it with learned potentials", "space_group": "P2_1/c", "cell": {"a": 6.388, "b": 6.274, "c": 6.367, "beta": 111.82}, "sites": [["Bi", "4e", 0.1488, 0.1339, 0.3688], ["Ru", "4e", 0.3069, 0.5223, 0.3056], ["S", "4e", 0.3576, 0.6362, 0.6725]]}}, "values": {"formation_energy_eV_per_atom": -0.36, "energy_above_hull_meV_per_atom": 0, "cohesive_energy_eV_per_atom": 4.2, "band_gap_eV": 0.48, "gap_is_direct": false, "least_direct_gap_eV": 0.64, "density_g_per_cm3": 9.61, "volume_Å3_per_atom": 19.7, "magnetic_order": "none", "formation_energy_with_spin_orbit_eV_per_atom": -0.328, "band_gap_with_spin_orbit_eV": 0.47, "least_direct_gap_with_spin_orbit_eV": 0.51, "dimensions_of_bonding": 3, "is_polar": false, "nearest_neighbours_Å": {"Ru–S": 2.32, "Bi–S": 2.71}, "neighbours": {"Bi": "3 S (1 at 2.71, 1 at 3.40 and 1 at 3.46 Å), 3 Ru (1 at 2.72, 1 at 2.75 and 1 at 2.78 Å) and 1 Bi at 3.39 Å [3 more S at 3.58 to 3.68 Å]", "Ru": "3 S (1 at 2.32, 1 at 2.36 and 1 at 2.38 Å), 3 Bi (1 at 2.72, 1 at 2.75 and 1 at 2.78 Å) and 1 Ru at 2.79 Å", "S": "3 Ru (1 at 2.32, 1 at 2.36 and 1 at 2.38 Å) and 3 Bi (1 at 2.71, 1 at 3.40 and 1 at 3.46 Å)"}, "lowest_mixture_of_other_formulas": [{"formula": "RuS2", "space_group": "Pa-3", "share_of_atoms": 0.5, "formation_energy_eV_per_atom": -0.703, "structure_is_from": "the Materials Project"}, {"formula": "Bi", "share_of_atoms": 0.333}, {"formula": "Ru", "share_of_atoms": 0.167}], "energy_above_that_mixture_meV_per_atom": -8}, "notes_on_the_results": {"notes": ["With a gap as narrow as this crystal's, r²SCAN can put the wrong valley lowest, as it does in Ge.", "Through its 3 S, Bi shares an edge with 1 Bi, and corners with 4 Bi (Bi–S–Bi 72 to 128°) and 9 Ru. Through its 3 S, Ru shares an edge with 1 Ru, and corners with 9 Bi and 4 Ru (Ru–S–Ru 127 to 130°).", "The formation energy is relative to rhombohedral Bi, hcp Ru and orthorhombic S₈.", "The relaxed crystal is itself among the listed phases, one built by analogy with a form of RuSbS.", "No moments survive from a start with parallel spins.", "The band gap is indirect, from the zone-boundary point k = (0.5, 0, 0) to a point near k = (0.6, 0.46, −0.4). The least direct gap lies at a point near k = (0.4, 0.46, −0.57). Here k is in the reciprocal axes of the conventional cell.", "Spin–orbit coupling changes the gap by at most a third, and on average narrows the direct gaps by under a third of the least one, so the bands are taken not to be inverted by it."]}, "run_times": {"relaxation_and_ground_state": ["The learned potential PET-MAD, first guess at the structure, which DFT may not use (12 atoms): 11 s on 4 vCPUs (AMD EPYC).", "r²SCAN single point, 4 runs (12 atoms): from 16 s (48 k-points) to 25 s (192 k-points) on 4 vCPUs (AMD EPYC), summing to 79 s.", "r²SCAN relaxation (12 atoms, 72 k-points, 6 steps): 9 s on 16 vCPUs (AMD EPYC).", "r²SCAN single point with band energies (12 atoms, 96 k-points, bands at 182 k-points): 14 s on 16 vCPUs (AMD EPYC).", "r²SCAN single point with band energies, 3 runs (12 atoms, 96 k-points): from 15 s (bands at 17 k-points) to 25 s (bands at 34 k-points) on 4 vCPUs (AMD EPYC), summing to 63 s.", "r²SCAN+SOC single point with band energies, 2 runs (12 atoms, 48 k-points): 16 s (bands at 16 k-points) and 16 s (with a search for the band edges over many further k-points) on 16 vCPUs (AMD EPYC).", "Together these used 25 vCPU-minutes."]}}